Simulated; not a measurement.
{"series": "Dopants on 1.56% of the Ga sites of GaAs (3.4×10²⁰ cm⁻³)", "what_changes": "the dopant", "about": "These values are gathered from the members' own records, and the series may have further members that aren't given here. A pair of members is compared in the methods that have both. The methods disagree on it if two put it in opposite orders, each by more than any stated margin, and it's otherwise too close to tell if one is within that margin. Signs are counted likewise. A percentage is null where the mean size is within the margin. Agreement between methods doesn't show that they're right.", "quantities": [{"quantity": "free electrons for each dopant, with holes negative", "methods_and_checks": ["Plane-wave PAW calculations in VASP 6.6.1 (our patched build) of ordered supercells with the undoped lattice, on r²SCAN's structures (with rVV10 in a layered host), with no spin–orbit coupling. Our own script unfolds their bands onto the host's."], "members": [{"member": "Be", "r²SCAN": -1.0, "TASK": -1.0, "LAK": -1.0}, {"member": "B", "r²SCAN": 0.0, "TASK": 0.0, "LAK": 0.0}, {"member": "C", "note": "In r²SCAN its carriers are neither clearly free nor clearly bound. In r²SCAN, TASK and LAK a band edge isn't well defined.", "TASK": 0.0, "LAK": 0.0}, {"member": "Mg", "r²SCAN": -1.0, "TASK": -1.0, "LAK": -1.0}, {"member": "Al", "r²SCAN": 0.0, "TASK": 0.0, "LAK": 0.0}, {"member": "Si", "r²SCAN": 1.0, "TASK": 1.0, "LAK": 1.0}, {"member": "Ca", "note": "In LAK it mixes so much with the band that its mass is rough.", "r²SCAN": -1.0, "TASK": -1.0, "LAK": -1.0}, {"member": "Sc", "r²SCAN": 0.0, "TASK": 0.0, "LAK": 0.0}, {"member": "Cr", "note": "In r²SCAN, TASK and LAK it has a moment. In r²SCAN, TASK and LAK a band edge isn't well defined.", "r²SCAN": 0.0, "TASK": 0.0, "LAK": 0.0}, {"member": "Zn", "r²SCAN": -1.0, "TASK": -1.0, "LAK": -1.0}, {"member": "Ge", "note": "In r²SCAN, TASK and LAK its effect on the Fermi level is uncertain. In TASK and LAK a band edge isn't well defined.", "r²SCAN": 1.0, "TASK": 1.0, "LAK": 1.0}, {"member": "Y", "r²SCAN": 0.0, "TASK": 0.0, "LAK": 0.0}, {"member": "Zr", "note": "In r²SCAN, TASK and LAK it has a moment.", "r²SCAN": 0.0, "TASK": 0.0, "LAK": 0.0}, {"member": "Cd", "r²SCAN": -1.0, "TASK": -1.0, "LAK": -1.0}, {"member": "Sn", "note": "In r²SCAN, TASK and LAK its effect on the Fermi level is uncertain.", "r²SCAN": 1.0, "TASK": 1.0, "LAK": 1.0}, {"member": "Hf", "note": "In r²SCAN, TASK and LAK it has a moment. In r²SCAN its own states pin the Fermi level, so its carriers are a rough estimate, which is very sensitive to its bonds and the k-mesh.", "r²SCAN": 0.05, "TASK": 0.0, "LAK": 0.0}, {"member": "Hg", "r²SCAN": -1.0, "TASK": -1.0, "LAK": -1.0}, {"member": "Tl", "r²SCAN": 0.0, "TASK": 0.0, "LAK": 0.0}, {"member": "Pb", "note": "In TASK and LAK it has a moment. In r²SCAN and LAK its carriers are neither clearly free nor clearly bound. In r²SCAN, TASK and LAK a band edge isn't well defined.", "TASK": 0.0}], "agreement": {"margin": 0.15, "all methods": {"on_each_member's_sign": {"agree": 9, "disagree": 0, "too_close_to_tell": 9}, "on_each_pair's_order": {"agree": 99, "disagree": 0, "too_close_to_tell": 54}}, "LAK against TASK": {"on_each_member's_sign": {"agree": 9, "disagree": 0, "too_close_to_tell": 9}, "on_each_pair's_order": {"agree": 99, "disagree": 0, "too_close_to_tell": 54}, "mean_difference": 0.0, "mean_absolute_difference_as_percent_of_the_mean_size": 0.0, "mean_absolute_difference_in_changes_between_members_as_percent_of_their_mean_size": 0.0}, "r²SCAN against TASK": {"on_each_member's_sign": {"agree": 9, "disagree": 0, "too_close_to_tell": 8}, "on_each_pair's_order": {"agree": 90, "disagree": 0, "too_close_to_tell": 46}, "mean_difference": 0.00294, "mean_absolute_difference_as_percent_of_the_mean_size": 0.6, "mean_absolute_difference_in_changes_between_members_as_percent_of_their_mean_size": 0.7}}}, {"quantity": "the change in the gap between the host's band edges, at the undoped lattice, in eV", "methods_and_checks": ["Plane-wave PAW calculations in VASP 6.6.1 (our patched build) of ordered supercells with the undoped lattice, on r²SCAN's structures (with rVV10 in a layered host), with no spin–orbit coupling. Our own script unfolds their bands onto the host's. None of these functionals has the carriers' dynamical screening, which narrows a real doped crystal's gap, and only the hybrid has part of their exchange. The gap's narrowing by carriers missed our check: for Si in β-Ga₂O₃ and Zn in GaAs, HSE06 gave only about 12% of that inferred from measurements, and the meta-GGAs about 5%. For 11 isovalent dopants in tetrahedral hosts and In₂O₃, HSE06's change of gap, with the lattice free, always had the measured sign, and a median error of 0.02 eV, or 18% (15 to 34% in the meta-GGAs). It missed our check on the differences between one host's dopants. The array's shape matters. For 147 dopants in two shapes of cell, scaled to one concentration, r²SCAN's change of gap differed by a median of 0.012 eV (28% of it), and for one in ten by over 0.04 eV, or more than its own size. The edges are the host's own, at Γ and at Γ, and each is the mean of any states that the dopant splits, at one k-point of the cell. Its own states, a split-off one or another valley may lie further into the gap."], "members": [{"member": "Be", "r²SCAN": 0.011, "TASK": 0.008, "LAK": 0.002}, {"member": "B", "r²SCAN": -0.055, "TASK": -0.082, "LAK": -0.078}, {"member": "C", "note": "In r²SCAN its carriers are neither clearly free nor clearly bound. In r²SCAN, TASK and LAK a band edge isn't well defined."}, {"member": "Mg", "r²SCAN": 0.004, "TASK": 0.0, "LAK": -0.004}, {"member": "Al", "r²SCAN": 0.022, "TASK": 0.025, "LAK": 0.021}, {"member": "Si", "r²SCAN": -0.034, "TASK": -0.042, "LAK": -0.055}, {"member": "Ca", "note": "In LAK it mixes so much with the band that its mass is rough.", "r²SCAN": -0.014, "TASK": -0.023, "LAK": -0.027}, {"member": "Sc", "r²SCAN": 0.062, "TASK": 0.057, "LAK": 0.055}, {"member": "Cr", "note": "In r²SCAN, TASK and LAK it has a moment. In r²SCAN, TASK and LAK a band edge isn't well defined."}, {"member": "Zn", "r²SCAN": -0.017, "TASK": -0.023, "LAK": -0.025}, {"member": "Ge", "note": "In r²SCAN, TASK and LAK its effect on the Fermi level is uncertain. In TASK and LAK a band edge isn't well defined.", "r²SCAN": -0.116}, {"member": "Y", "r²SCAN": 0.046, "TASK": 0.04, "LAK": 0.038}, {"member": "Zr", "note": "In r²SCAN, TASK and LAK it has a moment.", "r²SCAN": 0.072, "TASK": 0.065, "LAK": 0.064}, {"member": "Cd", "r²SCAN": -0.043, "TASK": -0.053, "LAK": -0.056}, {"member": "Sn", "note": "In r²SCAN, TASK and LAK its effect on the Fermi level is uncertain.", "r²SCAN": -0.02, "TASK": -0.049, "LAK": -0.035}, {"member": "Hf", "note": "In r²SCAN, TASK and LAK it has a moment. In r²SCAN its own states pin the Fermi level, so its carriers are a rough estimate, which is very sensitive to its bonds and the k-mesh.", "r²SCAN": 0.073, "TASK": 0.067, "LAK": 0.066}, {"member": "Hg", "r²SCAN": -0.082, "TASK": -0.098, "LAK": -0.104}, {"member": "Tl", "r²SCAN": -0.021, "TASK": -0.032, "LAK": -0.029}, {"member": "Pb", "note": "In TASK and LAK it has a moment. In r²SCAN and LAK its carriers are neither clearly free nor clearly bound. In r²SCAN, TASK and LAK a band edge isn't well defined."}], "agreement": {"margin": 0.01, "all methods": {"on_each_member's_sign": {"agree": 13, "disagree": 0, "too_close_to_tell": 2}, "on_each_pair's_order": {"agree": 91, "disagree": 0, "too_close_to_tell": 14}}, "TASK against r²SCAN": {"on_each_member's_sign": {"agree": 13, "disagree": 0, "too_close_to_tell": 2}, "on_each_pair's_order": {"agree": 91, "disagree": 0, "too_close_to_tell": 14}, "mean_difference": -0.0096, "mean_absolute_difference_as_percent_of_the_mean_size": 26.0, "mean_absolute_difference_in_changes_between_members_as_percent_of_their_mean_size": 16.3}, "LAK against r²SCAN": {"on_each_member's_sign": {"agree": 13, "disagree": 0, "too_close_to_tell": 2}, "on_each_pair's_order": {"agree": 95, "disagree": 0, "too_close_to_tell": 10}, "mean_difference": -0.0114, "mean_absolute_difference_as_percent_of_the_mean_size": 29.7, "mean_absolute_difference_in_changes_between_members_as_percent_of_their_mean_size": 12.7}}}, {"quantity": "the change in the gap once the lattice is free, in eV", "methods_and_checks": ["Plane-wave PAW calculations in VASP 6.6.1 (our patched build) of ordered supercells with the undoped lattice, on r²SCAN's structures (with rVV10 in a layered host), with no spin–orbit coupling. Our own script unfolds their bands onto the host's. None of these functionals has the carriers' dynamical screening, which narrows a real doped crystal's gap, and only the hybrid has part of their exchange. The gap's narrowing by carriers missed our check: for Si in β-Ga₂O₃ and Zn in GaAs, HSE06 gave only about 12% of that inferred from measurements, and the meta-GGAs about 5%. For 11 isovalent dopants in tetrahedral hosts and In₂O₃, HSE06's change of gap, with the lattice free, always had the measured sign, and a median error of 0.02 eV, or 18% (15 to 34% in the meta-GGAs). It missed our check on the differences between one host's dopants. The array's shape matters. For 147 dopants in two shapes of cell, scaled to one concentration, r²SCAN's change of gap differed by a median of 0.012 eV (28% of it), and for one in ten by over 0.04 eV, or more than its own size. The edges are the host's own, at Γ and at Γ, and each is the mean of any states that the dopant splits, at one k-point of the cell. Its own states, a split-off one or another valley may lie further into the gap. To that is added the undoped host's change of gap, in r²SCAN, under the strain that would free the doped cell."], "members": [{"member": "Be", "r²SCAN": 0.047, "TASK": 0.044, "LAK": 0.038}, {"member": "B", "r²SCAN": 0.003, "TASK": -0.024, "LAK": -0.02}, {"member": "C", "note": "In r²SCAN its carriers are neither clearly free nor clearly bound. In r²SCAN, TASK and LAK a band edge isn't well defined."}, {"member": "Mg", "r²SCAN": -0.014, "TASK": -0.018, "LAK": -0.022}, {"member": "Al", "r²SCAN": 0.022, "TASK": 0.024, "LAK": 0.021}, {"member": "Ca", "note": "In LAK it mixes so much with the band that its mass is rough.", "r²SCAN": -0.074, "TASK": -0.084, "LAK": -0.087}, {"member": "Sc", "r²SCAN": 0.028, "TASK": 0.023, "LAK": 0.021}, {"member": "Cr", "note": "In r²SCAN, TASK and LAK it has a moment. In r²SCAN, TASK and LAK a band edge isn't well defined."}, {"member": "Zn", "r²SCAN": -0.012, "TASK": -0.018, "LAK": -0.02}, {"member": "Y", "r²SCAN": -0.014, "TASK": -0.02, "LAK": -0.022}, {"member": "Zr", "note": "In r²SCAN, TASK and LAK it has a moment.", "r²SCAN": 0.029, "TASK": 0.023, "LAK": 0.022}, {"member": "Cd", "r²SCAN": -0.068, "TASK": -0.078, "LAK": -0.081}, {"member": "Hg", "r²SCAN": -0.109, "TASK": -0.124, "LAK": -0.131}, {"member": "Tl", "r²SCAN": -0.059, "TASK": -0.07, "LAK": -0.067}], "agreement": {"margin": 0.01, "all methods": {"on_each_member's_sign": {"agree": 11, "disagree": 0, "too_close_to_tell": 1}, "on_each_pair's_order": {"agree": 55, "disagree": 0, "too_close_to_tell": 11}}, "TASK against r²SCAN": {"on_each_member's_sign": {"agree": 11, "disagree": 0, "too_close_to_tell": 1}, "on_each_pair's_order": {"agree": 55, "disagree": 0, "too_close_to_tell": 11}, "mean_difference": -0.00842, "mean_absolute_difference_as_percent_of_the_mean_size": 21.9, "mean_absolute_difference_in_changes_between_members_as_percent_of_their_mean_size": 13.6}, "LAK against r²SCAN": {"on_each_member's_sign": {"agree": 11, "disagree": 0, "too_close_to_tell": 1}, "on_each_pair's_order": {"agree": 55, "disagree": 0, "too_close_to_tell": 11}, "mean_difference": -0.0106, "mean_absolute_difference_as_percent_of_the_mean_size": 26.5, "mean_absolute_difference_in_changes_between_members_as_percent_of_their_mean_size": 11.8}}}, {"quantity": "the Fermi level's depth into the valence band, in eV", "methods_and_checks": ["Plane-wave PAW calculations in VASP 6.6.1 (our patched build) of ordered supercells with the undoped lattice, on r²SCAN's structures (with rVV10 in a layered host), with no spin–orbit coupling. Our own script unfolds their bands onto the host's. The rise of the absorption edge, or of the Fermi level over the valence edge, missed our check: for 10 donors in oxides and GaN, HSE06's was always above the measured one, by a median of 0.24 eV, or 82%, and the meta-GGAs' by 0.23 to 0.29 eV. It had the right order in 39 of the 41 pairs of one lab's samples that differ by over 0.05 eV. Between two shapes of cell, for 120 donors and acceptors in r²SCAN, the dopant's effect on the Fermi level differed by a median of 0.006 eV (2% of its depth), and for one in ten by over 0.04 eV (9%). Its effect on the mass differed by under 4% of the mass for nine in ten."], "members": [{"member": "Be", "r²SCAN": 0.141, "TASK": 0.149, "LAK": 0.14}, {"member": "Mg", "r²SCAN": 0.137, "TASK": 0.144, "LAK": 0.135}, {"member": "Ca", "note": "In LAK it mixes so much with the band that its mass is rough.", "r²SCAN": 0.106, "TASK": 0.112, "LAK": 0.102}, {"member": "Zn", "r²SCAN": 0.141, "TASK": 0.147, "LAK": 0.138}, {"member": "Cd", "r²SCAN": 0.136, "TASK": 0.142, "LAK": 0.132}, {"member": "Hg", "r²SCAN": 0.133, "TASK": 0.138, "LAK": 0.128}], "agreement": {"margin": 0.03, "all methods": {"on_each_member's_sign": {"agree": 6, "disagree": 0}, "on_each_pair's_order": {"agree": 3, "disagree": 0, "too_close_to_tell": 12}}, "TASK against r²SCAN": {"on_each_member's_sign": {"agree": 6, "disagree": 0}, "on_each_pair's_order": {"agree": 3, "disagree": 0, "too_close_to_tell": 12}, "mean_difference": 0.00633, "mean_absolute_difference_as_percent_of_the_mean_size": 4.8, "mean_absolute_difference_in_changes_between_members_as_percent_of_their_mean_size": null}, "LAK against r²SCAN": {"on_each_member's_sign": {"agree": 6, "disagree": 0}, "on_each_pair's_order": {"agree": 3, "disagree": 0, "too_close_to_tell": 12}, "mean_difference": -0.00317, "mean_absolute_difference_as_percent_of_the_mean_size": 2.4, "mean_absolute_difference_in_changes_between_members_as_percent_of_their_mean_size": null}}}, {"quantity": "the holes' optical mass, in free electron masses", "methods_and_checks": ["Plane-wave PAW calculations in VASP 6.6.1 (our patched build) of ordered supercells with the undoped lattice, on r²SCAN's structures (with rVV10 in a layered host), with no spin–orbit coupling. Our own script unfolds their bands onto the host's. The masses missed our check against measured plasma energies: for 10 pairs of host and dopant, HSE06's median error was 32%, and the meta-GGAs' 19 to 34%. In HSE06, Mo in In₂O₃ got no mass, and counts as a miss. P in Ge was within 1%, Sn in In₂O₃ about 10% too light, C in GaAs 45% too heavy, and Nb in SrTiO₃ 65% too light. Two labs' masses for Al in ZnO themselves differ by a factor of 1.8. Between two shapes of cell, for 120 donors and acceptors in r²SCAN, the dopant's effect on the Fermi level differed by a median of 0.006 eV (2% of its depth), and for one in ten by over 0.04 eV (9%). Its effect on the mass differed by under 4% of the mass for nine in ten."], "members": [{"member": "Be", "r²SCAN": 0.391, "TASK": 0.381, "LAK": 0.406}, {"member": "Mg", "r²SCAN": 0.402, "TASK": 0.393, "LAK": 0.418}, {"member": "Ca", "note": "In LAK it mixes so much with the band that its mass is rough.", "r²SCAN": 0.53, "TASK": 0.52, "LAK": 0.565}, {"member": "Zn", "r²SCAN": 0.394, "TASK": 0.385, "LAK": 0.411}, {"member": "Cd", "r²SCAN": 0.409, "TASK": 0.402, "LAK": 0.431}, {"member": "Hg", "r²SCAN": 0.42, "TASK": 0.416, "LAK": 0.451}], "agreement": {"margin": 0.04, "all methods": {"on_each_member's_sign": {"agree": 6, "disagree": 0}, "on_each_pair's_order": {"agree": 5, "disagree": 0, "too_close_to_tell": 10}}, "TASK against r²SCAN": {"on_each_member's_sign": {"agree": 6, "disagree": 0}, "on_each_pair's_order": {"agree": 5, "disagree": 0, "too_close_to_tell": 10}, "mean_difference": -0.00817, "mean_absolute_difference_as_percent_of_the_mean_size": 1.9, "mean_absolute_difference_in_changes_between_members_as_percent_of_their_mean_size": 5.0}, "LAK against r²SCAN": {"on_each_member's_sign": {"agree": 6, "disagree": 0}, "on_each_pair's_order": {"agree": 5, "disagree": 0, "too_close_to_tell": 10}, "mean_difference": 0.0227, "mean_absolute_difference_as_percent_of_the_mean_size": 5.3, "mean_absolute_difference_in_changes_between_members_as_percent_of_their_mean_size": 19.2}}}, {"quantity": "the holes' optical mass over that of the undoped host's rigid bands with as many, less one, in %", "methods_and_checks": ["Plane-wave PAW calculations in VASP 6.6.1 (our patched build) of ordered supercells with the undoped lattice, on r²SCAN's structures (with rVV10 in a layered host), with no spin–orbit coupling. Our own script unfolds their bands onto the host's. Between two shapes of cell, for 120 donors and acceptors in r²SCAN, the dopant's effect on the Fermi level differed by a median of 0.006 eV (2% of its depth), and for one in ten by over 0.04 eV (9%). Its effect on the mass differed by under 4% of the mass for nine in ten."], "members": [{"member": "Be", "r²SCAN": 1.0, "TASK": 1.0, "LAK": 1.0}, {"member": "Mg", "r²SCAN": 4.0, "TASK": 4.0, "LAK": 4.0}, {"member": "Ca", "note": "In LAK it mixes so much with the band that its mass is rough.", "r²SCAN": 37.0, "TASK": 38.0, "LAK": 41.0}, {"member": "Zn", "r²SCAN": 2.0, "TASK": 2.0, "LAK": 2.0}, {"member": "Cd", "r²SCAN": 6.0, "TASK": 7.0, "LAK": 7.0}, {"member": "Hg", "r²SCAN": 9.0, "TASK": 10.0, "LAK": 12.0}], "agreement": {"margin": 8.0, "all methods": {"on_each_member's_sign": {"agree": 2, "disagree": 0, "too_close_to_tell": 4}, "on_each_pair's_order": {"agree": 5, "disagree": 0, "too_close_to_tell": 10}}, "TASK against r²SCAN": {"on_each_member's_sign": {"agree": 2, "disagree": 0, "too_close_to_tell": 4}, "on_each_pair's_order": {"agree": 5, "disagree": 0, "too_close_to_tell": 10}, "mean_difference": 0.5, "mean_absolute_difference_as_percent_of_the_mean_size": 5.1, "mean_absolute_difference_in_changes_between_members_as_percent_of_their_mean_size": 4.4}, "LAK against r²SCAN": {"on_each_member's_sign": {"agree": 2, "disagree": 0, "too_close_to_tell": 4}, "on_each_pair's_order": {"agree": 5, "disagree": 0, "too_close_to_tell": 10}, "mean_difference": 1.33, "mean_absolute_difference_as_percent_of_the_mean_size": 13.6, "mean_absolute_difference_in_changes_between_members_as_percent_of_their_mean_size": 14.8}}}, {"quantity": "the rise of the vertical absorption edge with holes, at the undoped lattice, in eV", "methods_and_checks": ["Plane-wave PAW calculations in VASP 6.6.1 (our patched build) of ordered supercells with the undoped lattice, on r²SCAN's structures (with rVV10 in a layered host), with no spin–orbit coupling. Our own script unfolds their bands onto the host's. None of these functionals has the carriers' dynamical screening, which narrows a real doped crystal's gap, and only the hybrid has part of their exchange. The rise of the absorption edge, or of the Fermi level over the valence edge, missed our check: for 10 donors in oxides and GaN, HSE06's was always above the measured one, by a median of 0.24 eV, or 82%, and the meta-GGAs' by 0.23 to 0.29 eV. It had the right order in 39 of the 41 pairs of one lab's samples that differ by over 0.05 eV."], "members": [{"member": "Be", "r²SCAN": 0.272, "TASK": 0.269, "LAK": 0.253}, {"member": "Mg", "r²SCAN": 0.261, "TASK": 0.257, "LAK": 0.242}, {"member": "Ca", "note": "In LAK it mixes so much with the band that its mass is rough.", "r²SCAN": 0.212, "TASK": 0.201, "LAK": 0.186}, {"member": "Zn", "r²SCAN": 0.243, "TASK": 0.237, "LAK": 0.224}, {"member": "Cd", "r²SCAN": 0.212, "TASK": 0.201, "LAK": 0.187}, {"member": "Hg", "r²SCAN": 0.17, "TASK": 0.153, "LAK": 0.134}], "agreement": {"margin": 0.03, "all methods": {"on_each_member's_sign": {"agree": 6, "disagree": 0}, "on_each_pair's_order": {"agree": 11, "disagree": 0, "too_close_to_tell": 4}}, "TASK against r²SCAN": {"on_each_member's_sign": {"agree": 6, "disagree": 0}, "on_each_pair's_order": {"agree": 11, "disagree": 0, "too_close_to_tell": 4}, "mean_difference": -0.00867, "mean_absolute_difference_as_percent_of_the_mean_size": 3.8, "mean_absolute_difference_in_changes_between_members_as_percent_of_their_mean_size": 14.0}, "LAK against r²SCAN": {"on_each_member's_sign": {"agree": 6, "disagree": 0}, "on_each_pair's_order": {"agree": 11, "disagree": 0, "too_close_to_tell": 4}, "mean_difference": -0.024, "mean_absolute_difference_as_percent_of_the_mean_size": 10.5, "mean_absolute_difference_in_changes_between_members_as_percent_of_their_mean_size": 16.3}}}, {"quantity": "the lattice's mean linear strain over the dopants' density, in Å³", "methods_and_checks": ["r²SCAN in VASP 6.6.1 (our patched build): the stress of an ordered supercell, relaxed at the undoped lattice, over the host's stiffness. Against measured lattices, for 17 dopants in Si, Ge, diamond, GaAs, GaSb and two oxides, the median error in the strain over the dopants' density was 0.25 Å³, or 9%, with every sign right, which passed our check. In those oxides, Nb's in SrTiO₃ was 1% too large, and Sn's in In₂O₃ 37% too small. It has no layered host."], "members": [{"member": "Be", "r²SCAN": -4.38}, {"member": "B", "r²SCAN": -7.04}, {"member": "C", "note": "In r²SCAN its carriers are neither clearly free nor clearly bound. In r²SCAN, TASK and LAK a band edge isn't well defined.", "r²SCAN": -6.11}, {"member": "Mg", "r²SCAN": 2.17}, {"member": "Al", "r²SCAN": 0.06}, {"member": "Ca", "note": "In LAK it mixes so much with the band that its mass is rough.", "r²SCAN": 7.32}, {"member": "Sc", "r²SCAN": 4.11}, {"member": "Cr", "note": "In r²SCAN, TASK and LAK it has a moment. In r²SCAN, TASK and LAK a band edge isn't well defined.", "r²SCAN": 0.41}, {"member": "Zn", "r²SCAN": -0.55}, {"member": "Y", "r²SCAN": 7.29}, {"member": "Zr", "note": "In r²SCAN, TASK and LAK it has a moment.", "r²SCAN": 5.19}, {"member": "Cd", "r²SCAN": 3.04}, {"member": "Hg", "r²SCAN": 3.22}, {"member": "Tl", "r²SCAN": 4.56}]}, {"quantity": "the scattering potential for holes, in eV Å³", "methods_and_checks": ["Plane-wave PAW calculations in VASP 6.6.1 (our patched build) of ordered supercells with the undoped lattice, on r²SCAN's structures (with rVV10 in a layered host), with no spin–orbit coupling. Our own script unfolds their bands onto the host's. The array folds host states near the valence edge onto each other, and the dopant's self-consistent potential mixes them. The scattering potential is the root-mean-square matrix element between those that first become nearly level, about 0.20 eV from the edge and 0.48 Å⁻¹ apart, times the cell's volume. Where a second band is nearly level at the same wavevector, the mean includes the element with it too, which may be zero by symmetry. In the Born approximation the rate of scattering between them goes as its square. It isn't a mobility, and says nothing of scattering between other states. It's left out where the dopant mixes them strongly with further levels. It hasn't been checked against measurements."], "members": [{"member": "Be", "r²SCAN": 22.0, "TASK": 23.0, "LAK": 23.0}, {"member": "Mg", "r²SCAN": 34.0, "TASK": 32.0, "LAK": 33.0}, {"member": "Zn", "r²SCAN": 44.0, "TASK": 45.0, "LAK": 45.0}, {"member": "Cd", "r²SCAN": 61.0, "TASK": 61.0, "LAK": 61.0}], "agreement": {"margin": 10.0, "all methods": {"on_each_member's_sign": {"agree": 4, "disagree": 0}, "on_each_pair's_order": {"agree": 4, "disagree": 0, "too_close_to_tell": 2}}, "TASK against r²SCAN": {"on_each_member's_sign": {"agree": 4, "disagree": 0}, "on_each_pair's_order": {"agree": 4, "disagree": 0, "too_close_to_tell": 2}, "mean_difference": 0.0, "mean_absolute_difference_as_percent_of_the_mean_size": 2.5, "mean_absolute_difference_in_changes_between_members_as_percent_of_their_mean_size": 7.9}, "LAK against r²SCAN": {"on_each_member's_sign": {"agree": 4, "disagree": 0}, "on_each_pair's_order": {"agree": 4, "disagree": 0, "too_close_to_tell": 2}, "mean_difference": 0.25, "mean_absolute_difference_as_percent_of_the_mean_size": 1.9, "mean_absolute_difference_in_changes_between_members_as_percent_of_their_mean_size": 5.5}}}, {"quantity": "the gap between the cell's own filled and empty bands, at the undoped lattice, in eV", "methods_and_checks": ["Plane-wave PAW calculations in VASP 6.6.1 (our patched build) of ordered supercells with the undoped lattice, on r²SCAN's structures (with rVV10 in a layered host), with no spin–orbit coupling. Our own script unfolds their bands onto the host's. It's over the k-points that were run, and counts the dopant's own bands. It's negative where they overlap, and isn't given where the carriers are clearly free or a band is partly filled. "], "members": [{"member": "B", "r²SCAN": 0.871, "TASK": 1.459, "LAK": 1.338}, {"member": "C", "note": "In r²SCAN its carriers are neither clearly free nor clearly bound. In r²SCAN, TASK and LAK a band edge isn't well defined."}, {"member": "Al", "r²SCAN": 0.948, "TASK": 1.567, "LAK": 1.437}, {"member": "Ca", "note": "In LAK it mixes so much with the band that its mass is rough."}, {"member": "Sc", "r²SCAN": 0.988, "TASK": 1.599, "LAK": 1.47}, {"member": "Cr", "note": "In r²SCAN, TASK and LAK it has a moment. In r²SCAN, TASK and LAK a band edge isn't well defined."}, {"member": "Ge", "note": "In r²SCAN, TASK and LAK its effect on the Fermi level is uncertain. In TASK and LAK a band edge isn't well defined."}, {"member": "Y", "r²SCAN": 0.972, "TASK": 1.581, "LAK": 1.454}, {"member": "Zr", "note": "In r²SCAN, TASK and LAK it has a moment."}, {"member": "Sn", "note": "In r²SCAN, TASK and LAK its effect on the Fermi level is uncertain."}, {"member": "Hf", "note": "In r²SCAN, TASK and LAK it has a moment. In r²SCAN its own states pin the Fermi level, so its carriers are a rough estimate, which is very sensitive to its bonds and the k-mesh."}, {"member": "Tl", "r²SCAN": 0.905, "TASK": 1.51, "LAK": 1.386}, {"member": "Pb", "note": "In TASK and LAK it has a moment. In r²SCAN and LAK its carriers are neither clearly free nor clearly bound. In r²SCAN, TASK and LAK a band edge isn't well defined.", "TASK": -0.157, "LAK": -0.076}], "agreement": {"margin": 0.01, "all methods": {"on_each_member's_sign": {"agree": 6, "disagree": 0}, "on_each_pair's_order": {"agree": 15, "disagree": 0}}, "LAK against TASK": {"on_each_member's_sign": {"agree": 6, "disagree": 0}, "on_each_pair's_order": {"agree": 15, "disagree": 0}, "mean_difference": -0.0917, "mean_absolute_difference_as_percent_of_the_mean_size": 9.0, "mean_absolute_difference_in_changes_between_members_as_percent_of_their_mean_size": 11.8}, "r²SCAN against TASK": {"on_each_member's_sign": {"agree": 5, "disagree": 0}, "on_each_pair's_order": {"agree": 10, "disagree": 0}, "mean_difference": -0.606, "mean_absolute_difference_as_percent_of_the_mean_size": 39.3, "mean_absolute_difference_in_changes_between_members_as_percent_of_their_mean_size": 19.4}}}, {"quantity": "the scattering potential for electrons, in eV Å³", "methods_and_checks": ["Plane-wave PAW calculations in VASP 6.6.1 (our patched build) of ordered supercells with the undoped lattice, on r²SCAN's structures (with rVV10 in a layered host), with no spin–orbit coupling. Our own script unfolds their bands onto the host's. The array folds host states near the conduction edge onto each other, and the dopant's self-consistent potential mixes them. The scattering potential is the root-mean-square matrix element between those that first become nearly level, about 0.43 eV from the edge and 0.96 Å⁻¹ apart, times the cell's volume. Where a second band is nearly level at the same wavevector, the mean includes the element with it too, which may be zero by symmetry. In the Born approximation the rate of scattering between them goes as its square. It isn't a mobility, and says nothing of scattering between other states. It's left out where the dopant mixes them strongly with further levels. It hasn't been checked against measurements."], "members": [{"member": "B", "r²SCAN": 100.0, "TASK": 130.0, "LAK": 120.0}, {"member": "Al", "r²SCAN": 27.0, "TASK": 33.0, "LAK": 26.0}, {"member": "Si", "r²SCAN": 100.0, "TASK": 110.0, "LAK": 120.0}, {"member": "Sc", "r²SCAN": 50.0, "TASK": 57.0, "LAK": 45.0}, {"member": "Cr", "note": "In r²SCAN, TASK and LAK it has a moment. In r²SCAN, TASK and LAK a band edge isn't well defined.", "r²SCAN": 51.0, "TASK": 52.0, "LAK": 48.0}, {"member": "Y", "r²SCAN": 53.0, "TASK": 62.0, "LAK": 49.0}, {"member": "Zr", "note": "In r²SCAN, TASK and LAK it has a moment.", "TASK": 59.0}, {"member": "Sn", "note": "In r²SCAN, TASK and LAK its effect on the Fermi level is uncertain.", "r²SCAN": 73.0, "LAK": 82.0}, {"member": "Hf", "note": "In r²SCAN, TASK and LAK it has a moment. In r²SCAN its own states pin the Fermi level, so its carriers are a rough estimate, which is very sensitive to its bonds and the k-mesh.", "TASK": 57.0}, {"member": "Tl", "r²SCAN": 12.0, "TASK": 21.0, "LAK": 10.0}], "agreement": {"margin": 10.0, "all methods": {"on_each_member's_sign": {"agree": 7, "disagree": 0, "too_close_to_tell": 1}, "on_each_pair's_order": {"agree": 24, "disagree": 0, "too_close_to_tell": 4}}, "r²SCAN against TASK": {"on_each_member's_sign": {"agree": 7, "disagree": 0}, "on_each_pair's_order": {"agree": 17, "disagree": 0, "too_close_to_tell": 4}, "mean_difference": -10.3, "mean_absolute_difference_as_percent_of_the_mean_size": 15.5, "mean_absolute_difference_in_changes_between_members_as_percent_of_their_mean_size": 19.8}, "LAK against TASK": {"on_each_member's_sign": {"agree": 6, "disagree": 0, "too_close_to_tell": 1}, "on_each_pair's_order": {"agree": 17, "disagree": 0, "too_close_to_tell": 4}, "mean_difference": -6.71, "mean_absolute_difference_as_percent_of_the_mean_size": 14.4, "mean_absolute_difference_in_changes_between_members_as_percent_of_their_mean_size": 18.1}}}, {"quantity": "the Fermi level's depth into the conduction band, in eV", "methods_and_checks": ["Plane-wave PAW calculations in VASP 6.6.1 (our patched build) of ordered supercells with the undoped lattice, on r²SCAN's structures (with rVV10 in a layered host), with no spin–orbit coupling. Our own script unfolds their bands onto the host's. The rise of the absorption edge, or of the Fermi level over the valence edge, missed our check: for 10 donors in oxides and GaN, HSE06's was always above the measured one, by a median of 0.24 eV, or 82%, and the meta-GGAs' by 0.23 to 0.29 eV. It had the right order in 39 of the 41 pairs of one lab's samples that differ by over 0.05 eV. Between two shapes of cell, for 120 donors and acceptors in r²SCAN, the dopant's effect on the Fermi level differed by a median of 0.006 eV (2% of its depth), and for one in ten by over 0.04 eV (9%). Its effect on the mass differed by under 4% of the mass for nine in ten."], "members": [{"member": "Si", "r²SCAN": 0.633, "TASK": 0.55, "LAK": 0.507}, {"member": "Ge", "note": "In r²SCAN, TASK and LAK its effect on the Fermi level is uncertain. In TASK and LAK a band edge isn't well defined.", "r²SCAN": 0.712}, {"member": "Sn", "note": "In r²SCAN, TASK and LAK its effect on the Fermi level is uncertain.", "r²SCAN": 0.625, "TASK": 0.56, "LAK": 0.493}, {"member": "Hf", "note": "In r²SCAN, TASK and LAK it has a moment. In r²SCAN its own states pin the Fermi level, so its carriers are a rough estimate, which is very sensitive to its bonds and the k-mesh.", "r²SCAN": 0.322}], "agreement": {"margin": 0.03, "all methods": {"on_each_member's_sign": {"agree": 2, "disagree": 0}, "on_each_pair's_order": {"agree": 0, "disagree": 0, "too_close_to_tell": 1}}, "TASK against r²SCAN": {"on_each_member's_sign": {"agree": 2, "disagree": 0}, "on_each_pair's_order": {"agree": 0, "disagree": 0, "too_close_to_tell": 1}, "mean_difference": -0.074, "mean_absolute_difference_as_percent_of_the_mean_size": 11.8, "mean_absolute_difference_in_changes_between_members_as_percent_of_their_mean_size": null}, "LAK against r²SCAN": {"on_each_member's_sign": {"agree": 2, "disagree": 0}, "on_each_pair's_order": {"agree": 0, "disagree": 0, "too_close_to_tell": 1}, "mean_difference": -0.129, "mean_absolute_difference_as_percent_of_the_mean_size": 20.5, "mean_absolute_difference_in_changes_between_members_as_percent_of_their_mean_size": null}}}, {"quantity": "the electrons' optical mass, in free electron masses", "methods_and_checks": ["Plane-wave PAW calculations in VASP 6.6.1 (our patched build) of ordered supercells with the undoped lattice, on r²SCAN's structures (with rVV10 in a layered host), with no spin–orbit coupling. Our own script unfolds their bands onto the host's. The masses missed our check against measured plasma energies: for 10 pairs of host and dopant, HSE06's median error was 32%, and the meta-GGAs' 19 to 34%. In HSE06, Mo in In₂O₃ got no mass, and counts as a miss. P in Ge was within 1%, Sn in In₂O₃ about 10% too light, C in GaAs 45% too heavy, and Nb in SrTiO₃ 65% too light. Two labs' masses for Al in ZnO themselves differ by a factor of 1.8. Between two shapes of cell, for 120 donors and acceptors in r²SCAN, the dopant's effect on the Fermi level differed by a median of 0.006 eV (2% of its depth), and for one in ten by over 0.04 eV (9%). Its effect on the mass differed by under 4% of the mass for nine in ten."], "members": [{"member": "Si", "r²SCAN": 0.179, "TASK": 0.19, "LAK": 0.191}, {"member": "Ge", "note": "In r²SCAN, TASK and LAK its effect on the Fermi level is uncertain. In TASK and LAK a band edge isn't well defined.", "r²SCAN": 0.177, "TASK": 0.194, "LAK": 0.191}, {"member": "Sn", "note": "In r²SCAN, TASK and LAK its effect on the Fermi level is uncertain.", "r²SCAN": 0.181, "TASK": 0.19, "LAK": 0.193}, {"member": "Hf", "note": "In r²SCAN, TASK and LAK it has a moment. In r²SCAN its own states pin the Fermi level, so its carriers are a rough estimate, which is very sensitive to its bonds and the k-mesh."}], "agreement": {"margin": 0.01, "all methods": {"on_each_member's_sign": {"agree": 3, "disagree": 0}, "on_each_pair's_order": {"agree": 0, "disagree": 0, "too_close_to_tell": 3}}, "TASK against r²SCAN": {"on_each_member's_sign": {"agree": 3, "disagree": 0}, "on_each_pair's_order": {"agree": 0, "disagree": 0, "too_close_to_tell": 3}, "mean_difference": 0.0123, "mean_absolute_difference_as_percent_of_the_mean_size": 6.9, "mean_absolute_difference_in_changes_between_members_as_percent_of_their_mean_size": null}, "LAK against r²SCAN": {"on_each_member's_sign": {"agree": 3, "disagree": 0}, "on_each_pair's_order": {"agree": 0, "disagree": 0, "too_close_to_tell": 3}, "mean_difference": 0.0127, "mean_absolute_difference_as_percent_of_the_mean_size": 7.1, "mean_absolute_difference_in_changes_between_members_as_percent_of_their_mean_size": null}}}, {"quantity": "the electrons' optical mass over that of the undoped host's rigid bands with as many, less one, in %", "methods_and_checks": ["Plane-wave PAW calculations in VASP 6.6.1 (our patched build) of ordered supercells with the undoped lattice, on r²SCAN's structures (with rVV10 in a layered host), with no spin–orbit coupling. Our own script unfolds their bands onto the host's. Between two shapes of cell, for 120 donors and acceptors in r²SCAN, the dopant's effect on the Fermi level differed by a median of 0.006 eV (2% of its depth), and for one in ten by over 0.04 eV (9%). Its effect on the mass differed by under 4% of the mass for nine in ten."], "members": [{"member": "Si", "r²SCAN": 3.0, "TASK": 1.0, "LAK": 1.0}, {"member": "Ge", "note": "In r²SCAN, TASK and LAK its effect on the Fermi level is uncertain. In TASK and LAK a band edge isn't well defined.", "r²SCAN": 1.0, "TASK": 4.0, "LAK": 1.0}, {"member": "Sn", "note": "In r²SCAN, TASK and LAK its effect on the Fermi level is uncertain.", "r²SCAN": 3.0, "TASK": 1.0, "LAK": 2.0}, {"member": "Hf", "note": "In r²SCAN, TASK and LAK it has a moment. In r²SCAN its own states pin the Fermi level, so its carriers are a rough estimate, which is very sensitive to its bonds and the k-mesh."}], "agreement": {"margin": 8.0, "all methods": {"on_each_member's_sign": {"agree": 0, "disagree": 0, "too_close_to_tell": 3}, "on_each_pair's_order": {"agree": 0, "disagree": 0, "too_close_to_tell": 3}}, "TASK against r²SCAN": {"on_each_member's_sign": {"agree": 0, "disagree": 0, "too_close_to_tell": 3}, "on_each_pair's_order": {"agree": 0, "disagree": 0, "too_close_to_tell": 3}, "mean_difference": -0.333, "mean_absolute_difference_as_percent_of_the_mean_size": null, "mean_absolute_difference_in_changes_between_members_as_percent_of_their_mean_size": null}, "LAK against r²SCAN": {"on_each_member's_sign": {"agree": 0, "disagree": 0, "too_close_to_tell": 3}, "on_each_pair's_order": {"agree": 0, "disagree": 0, "too_close_to_tell": 3}, "mean_difference": -1.0, "mean_absolute_difference_as_percent_of_the_mean_size": null, "mean_absolute_difference_in_changes_between_members_as_percent_of_their_mean_size": null}}}, {"quantity": "the rise of the vertical absorption edge with electrons, at the undoped lattice, in eV", "methods_and_checks": ["Plane-wave PAW calculations in VASP 6.6.1 (our patched build) of ordered supercells with the undoped lattice, on r²SCAN's structures (with rVV10 in a layered host), with no spin–orbit coupling. Our own script unfolds their bands onto the host's. None of these functionals has the carriers' dynamical screening, which narrows a real doped crystal's gap, and only the hybrid has part of their exchange. The rise of the absorption edge, or of the Fermi level over the valence edge, missed our check: for 10 donors in oxides and GaN, HSE06's was always above the measured one, by a median of 0.24 eV, or 82%, and the meta-GGAs' by 0.23 to 0.29 eV. It had the right order in 39 of the 41 pairs of one lab's samples that differ by over 0.05 eV."], "members": [{"member": "Si", "r²SCAN": 0.626, "TASK": 0.539, "LAK": 0.476}, {"member": "Ge", "note": "In r²SCAN, TASK and LAK its effect on the Fermi level is uncertain. In TASK and LAK a band edge isn't well defined.", "r²SCAN": 0.622, "TASK": 0.615, "LAK": 0.474}, {"member": "Sn", "note": "In r²SCAN, TASK and LAK its effect on the Fermi level is uncertain.", "r²SCAN": 0.631, "TASK": 0.543, "LAK": 0.482}, {"member": "Hf", "note": "In r²SCAN, TASK and LAK it has a moment. In r²SCAN its own states pin the Fermi level, so its carriers are a rough estimate, which is very sensitive to its bonds and the k-mesh.", "r²SCAN": 0.403}], "agreement": {"margin": 0.03, "all methods": {"on_each_member's_sign": {"agree": 3, "disagree": 0}, "on_each_pair's_order": {"agree": 0, "disagree": 0, "too_close_to_tell": 3}}, "TASK against r²SCAN": {"on_each_member's_sign": {"agree": 3, "disagree": 0}, "on_each_pair's_order": {"agree": 0, "disagree": 0, "too_close_to_tell": 3}, "mean_difference": -0.0607, "mean_absolute_difference_as_percent_of_the_mean_size": 9.7, "mean_absolute_difference_in_changes_between_members_as_percent_of_their_mean_size": null}, "LAK against r²SCAN": {"on_each_member's_sign": {"agree": 3, "disagree": 0}, "on_each_pair's_order": {"agree": 0, "disagree": 0, "too_close_to_tell": 3}, "mean_difference": -0.149, "mean_absolute_difference_as_percent_of_the_mean_size": 23.8, "mean_absolute_difference_in_changes_between_members_as_percent_of_their_mean_size": null}}}]}